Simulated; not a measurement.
{"material": "Fm-3m HfC(100) on P6/mmm ScB₂(10-11)", "family": "joints between two conductors", "design": {"substrate": "ScB2", "film": "HfC", "fit": 1}, "method": "One abrupt interface between two stoichiometric slabs in vacuum, at 0 K, with the film strained to the substrate. Indices are on the axes of each space group's standard setting. Each crystal was relaxed beforehand in r²SCAN+rVV10 in VASP. The learned potential PET-MAD ranked its faces and endings, and with D3 chose the arrangement, and but for magnetic metals and some other magnets set the film's thinning and inner displacements and each slab's far face, which DFT holds as they are. r²SCAN+rVV10 in our DFT code (PAW, 480 eV, dipole correction) relaxed up to 6 Å on each side of the interface, and the same atoms of each slab alone, for up to three pairs of endings. The values are those of the pair with the highest work of separation less the cost of its two cuts, which is the potential's less what the bare slabs gain in DFT.", "check_against_measurements": {"summary": "The works were compared with published values for 30 pairs. The 6 pairs of solid elements, whose values rest on estimated surface energies, were 0.27 J/m² off (root mean square), but the 24 of a metal on a carbide, nitride or boride, mostly measured as liquid drops and then raised by 28% (the median by which the solid metals' calculated surface energies exceed their liquids' measured surface tensions), were 1.3 J/m² too high on average, and their differences hardly beat predicting none (1.15 against 1.26 J/m²). The work functions of 41 faces, nearly all of elements, were 0.31 eV off, and 0.11 eV too low on average. Works between other compounds, and the distance, are unchecked. About a fifth of the library was added after this comparison: most of its magnets, ordered alloys and semimetals, every crystal of over 24 atoms, and those with Pr, Nd or a noble gas.", "properties": {"work of separation": {"bar": "missed, with an error in a change of 1.18 J/m², against a bar of 0.45 and 1.44 for predicting no change", "least_change_taken_as_resolved": "1.45 J/m²"}, "contact potential": {"bar": "missed, with an error in a change of 0.41 eV, against a bar of 0.30 and 0.82 for predicting no change", "least_change_taken_as_resolved": "0.45 eV"}}}, "warnings": ["Nothing tests how far the two crystals would react in time, or whether this interface could be grown. Other faces, endings or oxygen contents can give very different values."], "substrate": {"formula": "ScB2", "space_group": "P6/mmm", "lattice_lengths_A": [3.143, 3.143, 3.53], "face": "(10-11)", "cells_in_the_ending": 1, "outer_planes_before_relaxing": "B, Sc at 0.4 Å, B at 0.7 Å, B at 2.2 Å", "on_the_relaxed_bare_face": "each element's outermost atom lies at a depth of 0.0 Å for B and 0.1 Å for Sc", "bare_work_function_eV": 3.83}, "film": {"formula": "HfC", "space_group": "Fm-3m", "lattice_lengths_A": [4.632, 4.632, 4.632], "face": "(100)", "cells_in_the_ending": 1, "outer_planes_before_relaxing": "HfC, HfC at 2.3 Å", "on_the_relaxed_bare_face": "each element's outermost atom lies at a depth of 0.0 Å for C and 0.1 Å for Hf", "note": "The lattice lengths are the unstrained crystal's, and the bare levels the strained film's.", "bare_work_function_eV": 4.17}, "fit": "4 cells of HfC(100) on 3 of ScB₂(10-11), with [01-1] along [1-10-1], in 42.0 Å² and 94 atoms; the film is strained by +1.8% and −3.8% in the plane and +0.6% along its normal", "values": {"work_of_separation_J_per_m2": 2.21, "shortest_distance_across_A": 1.72, "contact_potential_eV": 0.34}, "standard_errors": {}, "definitions": {"work_of_separation_J_per_m2": "The energy to part the interface into two relaxed slabs, with the film still strained.", "shortest_distance_across_A": "The shortest distance between an atom of the substrate and one of the film.", "contact_potential_eV": "The film's work function less the substrate's, on the bare faces that join."}, "search": ["the learned potential PET-MAD, with D3's dispersion, relaxed 32 placings, and has a work of separation of 2.85 J/m² for this one", "ScB₂ ends, before relaxing and in one cell of its face, in B, Sc at 0.4 Å, B at 0.7 Å, B at 2.2 Å", "HfC ends, before relaxing and in one cell of its face, in HfC, HfC at 2.3 Å"], "other_endings": [], "bonding": "shortest distance across 1.72 Å (C–B, the film's atom first); contacts within 1.17 times their covalent radii and 0.7 Å of both atoms' shortest: C–B 2.4 per nm² at 1.72 Å, C–Sc 7.1 per nm² at 2.36–2.38 Å, Hf–B 7.1 per nm² at 2.52–2.59 Å, Hf–Sc 7.1 per nm² at 2.82–2.93 Å", "structure": {"cell_A": [[-4.715, -4.457, 0.0], [4.715, -4.457, 0.0], [0.0, 0.0, 35.84]], "symbols": "B Sc B B Sc B B Sc B B Sc B B Sc B B Sc B B Sc B B Sc B B Sc B B Sc B B Sc B B Sc B B Sc B B Sc B B Sc B B Sc B B Sc B B Sc B Hf C Hf C Hf C Hf C Hf C Hf C Hf C Hf C Hf C Hf C Hf C Hf C Hf C Hf C Hf C Hf C Hf C Hf C Hf C Hf C", "substrate_atoms": 54, "positions_from_the_learned_potential_A": [[-1.57, -1.92, 6.68], [0.0, -3.83, 6.77], [0.0, -1.36, 7.14], [0.0, -0.19, 8.61], [-1.57, -2.16, 9.03], [-0.0, -4.12, 9.32], [0.0, -3.03, 10.78], [-0.0, -0.52, 11.13], [-1.57, -2.48, 11.48], [3.14, -5.83, 12.92], [-0.0, -3.32, 13.27], [-0.0, -0.83, 13.64], [-1.58, -4.17, 15.04], [-1.57, -1.69, 15.45], [-0.0, -3.62, 15.77], [-0.0, -2.53, 17.25], [-1.54, -4.43, 17.47], [-1.7, -2.09, 18.03], [1.57, -1.92, 6.68], [3.14, -3.83, 6.77], [-1.57, -5.81, 7.14], [-1.57, -4.64, 8.61], [1.57, -2.16, 9.03], [3.14, -4.12, 9.32], [3.14, -3.03, 10.78], [-1.57, -4.97, 11.13], [1.57, -2.48, 11.48], [-3.14, -5.83, 12.92], [3.14, -3.33, 13.27], [-1.58, -5.28, 13.62], [1.58, -4.17, 15.04], [1.57, -1.69, 15.45], [3.17, -3.65, 15.78], [-1.51, -6.98, 17.14], [1.54, -4.43, 17.47], [1.7, -2.09, 18.03], [0.0, -6.38, 6.68], [-3.14, -3.83, 6.77], [1.58, -5.81, 7.14], [1.57, -4.64, 8.61], [0.0, -6.62, 9.03], [-3.14, -4.12, 9.32], [-3.14, -3.03, 10.78], [1.57, -4.97, 11.13], [0.0, -6.94, 11.48], [-0.0, -5.83, 12.92], [-3.15, -3.33, 13.27], [1.58, -5.28, 13.62], [-0.0, -8.65, 15.06], [-0.0, -6.13, 15.37], [-3.17, -3.65, 15.78], [1.51, -6.98, 17.14], [-0.0, -0.14, 17.62], [0.0, -6.34, 17.79], [-2.36, -5.15, 29.08], [-0.0, -0.69, 29.16], [-0.0, -0.69, 26.81], [-2.36, -5.15, 26.87], [-2.36, -5.15, 24.52], [-0.0, -0.69, 24.52], [-0.0, -0.7, 22.24], [-2.35, -5.15, 22.19], [-2.46, -5.16, 20.03], [-0.0, -0.62, 19.94], [-0.0, -2.92, 29.08], [-2.36, -2.92, 29.16], [-2.36, -2.92, 26.81], [-0.01, -2.92, 26.87], [-0.0, -2.92, 24.52], [-2.36, -2.92, 24.52], [-2.33, -2.92, 22.27], [-0.01, -2.95, 22.14], [-0.0, -2.93, 19.78], [-2.27, -2.94, 19.51], [-0.0, -7.38, 29.08], [2.35, -2.92, 29.16], [2.36, -2.92, 26.81], [-0.01, -7.38, 26.87], [-0.0, -7.38, 24.52], [2.35, -2.92, 24.52], [2.32, -2.92, 22.27], [-0.0, -7.35, 22.17], [-0.0, -7.34, 19.98], [2.27, -2.94, 19.52], [2.35, -5.15, 29.08], [-0.0, -5.15, 29.16], [-0.0, -5.15, 26.81], [2.35, -5.15, 26.87], [2.35, -5.15, 24.52], [-0.0, -5.15, 24.52], [-0.01, -5.15, 22.32], [2.34, -5.16, 22.19], [2.46, -5.17, 20.03], [-0.0, -5.24, 19.09]], "relaxed_positions_A": [[-1.57, -1.92, 6.68], [0.0, -3.83, 6.77], [0.0, -1.36, 7.14], [0.0, -0.19, 8.61], [-1.57, -2.16, 9.03], [-0.0, -4.12, 9.32], [0.0, -3.03, 10.78], [-0.0, -0.52, 11.13], [-1.57, -2.48, 11.48], [3.14, -5.83, 12.92], [-0.0, -3.31, 13.28], [-0.0, -0.83, 13.64], [-1.58, -4.17, 15.06], [-1.56, -1.67, 15.47], [-0.0, -3.61, 15.78], [-0.0, -2.5, 17.27], [-1.53, -4.41, 17.49], [-1.7, -2.06, 18.04], [1.57, -1.92, 6.68], [3.14, -3.83, 6.77], [-1.57, -5.81, 7.14], [-1.57, -4.64, 8.61], [1.57, -2.16, 9.03], [3.14, -4.12, 9.32], [3.14, -3.03, 10.78], [-1.57, -4.97, 11.13], [1.57, -2.48, 11.48], [-3.14, -5.83, 12.92], [3.15, -3.33, 13.28], [-1.58, -5.27, 13.63], [1.58, -4.17, 15.06], [1.55, -1.67, 15.47], [3.17, -3.61, 15.78], [-1.52, -6.95, 17.14], [1.53, -4.41, 17.49], [1.69, -2.06, 18.04], [0.0, -6.38, 6.68], [-3.14, -3.83, 6.77], [1.58, -5.81, 7.14], [1.57, -4.64, 8.61], [0.0, -6.62, 9.03], [-3.14, -4.12, 9.32], [-3.14, -3.03, 10.78], [1.57, -4.97, 11.13], [0.0, -6.94, 11.48], [0.0, -5.83, 12.92], [-3.15, -3.33, 13.28], [1.58, -5.27, 13.63], [-0.0, -8.63, 15.06], [-0.0, -6.11, 15.39], [-3.17, -3.61, 15.78], [1.52, -6.95, 17.14], [-0.0, -0.11, 17.67], [-0.0, -6.3, 17.81], [-2.36, -5.11, 29.14], [-0.0, -0.65, 29.23], [0.0, -0.65, 26.88], [-2.36, -5.11, 26.93], [-2.36, -5.11, 24.59], [-0.0, -0.65, 24.59], [-0.0, -0.65, 22.28], [-2.35, -5.11, 22.24], [-2.46, -5.12, 20.06], [-0.0, -0.58, 19.99], [-0.0, -2.88, 29.14], [-2.36, -2.88, 29.23], [-2.36, -2.88, 26.88], [-0.0, -2.88, 26.93], [-0.0, -2.88, 24.59], [-2.36, -2.88, 24.59], [-2.33, -2.88, 22.31], [-0.0, -2.9, 22.21], [-0.0, -2.89, 19.83], [-2.28, -2.89, 19.62], [-0.0, -7.33, 29.14], [2.36, -2.88, 29.23], [2.36, -2.88, 26.88], [-0.0, -7.33, 26.93], [-0.0, -7.33, 24.59], [2.36, -2.88, 24.59], [2.32, -2.88, 22.31], [-0.0, -7.3, 22.23], [-0.0, -7.3, 20.04], [2.28, -2.89, 19.62], [2.35, -5.11, 29.14], [-0.0, -5.11, 29.23], [0.0, -5.1, 26.88], [2.35, -5.11, 26.93], [2.36, -5.11, 24.59], [-0.0, -5.1, 24.59], [-0.0, -5.1, 22.38], [2.35, -5.11, 22.24], [2.46, -5.12, 20.06], [-0.0, -5.2, 19.13]], "largest_force_eV_per_A": 0.03}, "run_times": ["structure search with the learned potential PET-MAD and D3 (94 atoms): 112 s on 16 vCPUs (Intel Xeon).", "r²SCAN+rVV10 relaxation of a slab in our DFT code, 3 runs (40 to 94 atoms): 90 to 670 s each on 16 vCPUs (Intel Xeon).", "r²SCAN+rVV10 single point of a slab in our DFT code, 3 runs (40 to 94 atoms): 45 to 278 s each on 16 vCPUs (Intel Xeon)."]}